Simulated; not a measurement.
{"film": "amorphous In–Ga–Zn oxide (In:Ga:Zn = 1:3:2)", "defect": "one H in an oxygen vacancy", "method": "Plane-wave PAW DFT in VASP 6.6.1, with the potentials In_d, Ga_d_GW, Zn, O and H, at 450 eV, in a periodic amorphous cell of about 72 metal atoms, made self-consistent at the one k-point (¼, ¼, ¼). Each run begins with a rough one in PBEsol, which in a charged cell gives a BRMIX warning, as it starts from neutral atoms. Every run is a single point at a structure that r²SCAN relaxed in our DFT code, in a cell that a learned potential had quenched. A defect's structure is a minimum from a search about one site. It needn't be the lowest there, nor its charge the stable one. The cell has one defect for about 100 O, and a uniform background cancels any charge. Its O are matched to the perfect film's by the least movement, which also names any vacant site, and a distance from the defect is from the nearest of that site and its H. r²SCAN and LAK are meta-GGAs, and HSE06 is a screened hybrid. A shift is a core electron's binding energy, as XPS sees it, less its element's mean in the perfect cell. An initial-state shift has no hole, and is that of the depth of r²SCAN's 1s level, for the metals too. A shift with the hole comes from the cost in total energy of taking an electron from one atom's O 1s, In 3d, Ga 2p or Zn 2p shell and out of the cell, while the valence electrons relax, without spin, and the atoms and the other core electrons are held. That cost less the 1s level's depth is set against its mean over eight O, or two atoms of that metal, drawn at random from the perfect cell, and the difference is added to the initial-state shift. A defect's cell is aligned with the perfect one on the levels of the half of the atoms that lie furthest from the defect. The atoms described are any hydroxyl's O, the nearest metal to any H on metal and, where electrons are trapped, the nearby metal or pair of metals whose spheres gain most s electrons in r²SCAN. Beside an H, those must also match the metals that hold the electrons in our DFT code. If that leaves no O or no metal, the most changed one is added, which is that within 4 Å whose 1s level the defect moves most, up or down. In, Ga and Zn count as bonded to O within 2.65, 2.35 and 2.5 Å, and to H within 2.45, 2.2 and 2.25, and H to O within 1.3.", "film's_making": "The film is modelled by 8 cubic, periodic and stoichiometric cells of 168 atoms, with no surface and no hydrogen of their own. A learned potential cooled each from a melt, at 10 K/ps from 1,900 to 700 K, at no pressure. r²SCAN relaxed the cells to zero pressure, though a cube keeps a shear stress of about 1 GPa, and aged them: it put a vacancy (neutral, and +2) or a proton at each O, or a hydride beside each metal atom, relaxed, undid that and relaxed again, and kept any form that was over 0.04 eV lower with no O–O or metal–metal bond. A wider search can still find lower ones. A sputtered or ALD film isn't made so, and its structure may differ.", "known_errors": "An initial-state shift can have the wrong sign beside a defect: in our first 450 or so defects, r²SCAN's hole added 0.4 to 1.0 eV at a hydroxyl, and took 0.3 to 1.0 eV from a metal with trapped electrons, 0.2 ± 0.1 from a hydride's metal and 0.1 ± 0.2 from an O beside a vacancy. Beside a charged defect that was alone, with no free carriers, the shifts would be roughly 0.2 eV higher for each positive charge and lower for each negative one, which can be 100% of them, and that isn't added. The few drawn atoms leave the zero of the shifts with a hole unsure by about 0.04 eV, or 8% of a shift of 0.5 eV. In five defects' cells, a cutoff of 600 eV or four k-points moved r²SCAN's shifts by at most 0.01 eV, or 2% of their mean size. Between gases, such shifts were within about 5% of those of PySCF with all electrons, though each metal had only two or three gases. No larger cell was tried, and no second code has repeated a film.", "lab_check": "Against hydroxyls' measured O 1s shifts in eight crystalline hydroxides and oxyhydroxides, r²SCAN's were 14% (0.16 eV) off on average, mostly too small, which passes our bar of 25%. LAK's and HSE06's were 12% off. In amorphous InGaZnO₄, ZnGa₂O₄ and ZnAl₂O₄, seven separations of O 1s from a metal's line, less the same in that metal's own oxide, were 92% (0.23 eV) off in r²SCAN, which misses that bar, though the sources themselves scatter by 0.1 to 0.3 eV. The shifts of metal–metal bonds in GaSe and InSe had the right sign and were 33% too small, but are too few for a test. No shift at a vacancy or a hydride was checked.", "series": "XPS shifts: single H atoms in oxygen vacancies in amorphous In–Ga–Zn oxide (In:Ga:Zn = 1:3:2)", "cell": {"name": "cell 3, site 156", "atoms_with_no_defect": "In12 Ga36 Zn24 O96", "side_Å": 12.78, "film's_density_g/cm³": 5.48}, "charge": "−1", "hydrogen_is": "H on metal", "metals_about_the_vacant_site_in_the_perfect_film": "Ga3", "atoms_within_4_Å_of_the_defect_or_described_below,_by_their_numbers_in_this_cell,_xyz_in_Å": "the vacant site: 0.07 0.31 -1.49; H 167: 0.00 0.00 0.00; Ga 13: -1.52 -0.05 -0.11; Ga 32: 0.05 0.10 -3.09; Ga 24: 1.13 1.74 -1.70; O 121: 2.21 1.22 -0.20; O 120: -0.06 -1.73 -3.15; O 140: 0.46 -2.00 1.75; O 117: -0.15 3.07 -1.25; O 149: -2.49 -0.88 -1.52; O 157: -2.33 1.59 0.11; O 73: -1.59 0.67 -3.76; O 109: -2.35 -1.23 1.06; O 78: 2.24 -1.94 -0.83; Ga 19: 3.06 -0.42 -0.10; Ga 38: 1.32 -0.74 2.79; O 148: 1.21 0.53 -4.57; Ga 39: 1.62 -2.93 0.65; Zn 59: -1.38 -1.80 2.58; O 135: 2.93 -1.04 1.64; Ga 16: -3.12 -0.02 -3.03; Ga 42: -1.50 3.23 -0.04; Zn 53: -1.02 -3.03 -2.21; O 160: 1.82 3.24 -2.74; Zn 64: 2.73 1.92 1.48; O 136: -0.44 -0.27 3.69; O 81: 3.61 0.93 -2.69; O 165: 2.12 0.92 3.07; Ga 43: 2.94 0.08 -4.16", "about_this_form": ["Its H is bonded as at charge +1, and metals nearby trap the two further electrons. Except in Ga-rich films with no In, such forms nearly always lie over their site's form at +1 in HSE06, even with the Fermi level at the conduction edge."], "atoms": [{"line": "O 1s of atom 148", "is": "the most changed O within 4 Å", "neighbours_(and_how_many_O_each_metal_has)": "Ga at 1.84 Å (4 O), Ga at 1.92 Å (3 O), In at 2.14 Å (5 O)", "from_the_defect_Å": 3.29, "in_the_perfect_film": "Ga at 1.85 Å (4 O), Ga at 1.86 Å (4 O), In at 2.15 Å (5 O)", "moved_from_there_Å": 0.56, "initial-state_shift_in_r²SCAN_eV": -0.23, "of_which_the_change_from_the_perfect_film_eV": -0.39, "shift_with_the_hole_eV": {"r²SCAN": -0.25, "LAK": -0.28, "HSE06": -0.26}}, {"line": "Ga 2p of atom 13", "is": "the nearest metal to an H on metal", "neighbours": "O at 1.84, 1.85 and 1.90 Å; H at 1.53 Å; nearest metal Ga at 2.83 Å", "from_the_defect_Å": 1.53, "in_the_perfect_film": "O at 1.83, 1.84, 1.86 and 1.88 Å; nearest metal Ga at 2.83 Å", "moved_from_there_Å": 0.41, "initial-state_shift_in_r²SCAN_eV": -0.4, "of_which_the_change_from_the_perfect_film_eV": -0.48, "shift_with_the_hole_eV": {"r²SCAN": -0.46, "LAK": -0.5, "HSE06": -0.52}}, {"line": "Ga 2p of atom 24", "is": "a metal with a share of the trapped electrons", "neighbours": "O at 1.90, 1.92 and 1.95 Å; nearest metal Ga at 2.40 Å", "from_the_defect_Å": 1.79, "in_the_perfect_film": "O at 1.86, 1.88, 1.88 and 1.90 Å; nearest metal Ga at 2.91 Å", "moved_from_there_Å": 0.25, "s_electrons_gained_in_r²SCAN": 0.13, "initial-state_shift_in_r²SCAN_eV": -0.19, "of_which_the_change_from_the_perfect_film_eV": -0.6, "shift_with_the_hole_eV": {"r²SCAN": -0.57, "LAK": -0.6, "HSE06": -0.63}}, {"line": "Ga 2p of atom 32", "is": "a metal with a share of the trapped electrons", "neighbours": "O at 1.83, 1.86 and 1.92 Å; nearest metal Ga at 2.40 Å", "from_the_defect_Å": 1.61, "in_the_perfect_film": "O at 1.78, 1.82, 1.86 and 1.88 Å; nearest metal Ga at 3.07 Å", "moved_from_there_Å": 0.45, "s_electrons_gained_in_r²SCAN": 0.09, "initial-state_shift_in_r²SCAN_eV": -0.58, "of_which_the_change_from_the_perfect_film_eV": -0.19, "shift_with_the_hole_eV": {"r²SCAN": -0.95, "LAK": -1.03, "HSE06": -1.02}}], "other_atoms_within_4_Å": {"columns": "the atom (and its neighbours), its distance from the defect in Å, its initial-state shift in r²SCAN, and the change in that from the perfect film, in eV", "rows": ["O 121 (Ga2Zn) 2.53 0.16 -0.19", "O 120 (GaZn2) 2.63 -0.84 -0.12", "O 140 (Ga2Zn) 2.70 -0.23 -0.08", "O 117 (Ga3) 2.78 -0.24 -0.17", "O 149 (Ga3) 2.82 -0.35 -0.10", "O 157 (Ga2Zn) 2.83 -0.25 -0.25", "O 73 (Ga2Zn) 2.84 -0.53 -0.27", "O 109 (Ga2Zn) 2.85 -0.48 -0.27", "O 78 (Ga2Zn) 3.08 0.27 0.00", "Ga 19 (4 O) 3.10 0.13 0.00", "Ga 38 (5 O) 3.17 -0.05 -0.01", "Ga 39 (4 O) 3.41 0.43 -0.01", "Zn 59 (5 O) 3.44 -0.15 -0.03", "O 135 (Ga2Zn) 3.51 -0.20 0.07", "Ga 16 (4 O) 3.56 -0.44 -0.07", "Ga 42 (4 O) 3.56 -0.49 -0.12", "Zn 53 (4 O) 3.59 -0.04 0.00", "O 160 (InGa2) 3.64 -0.35 -0.18", "Zn 64 (4 O) 3.65 0.03 0.03", "O 136 (Ga2Zn2) 3.73 0.09 -0.09", "O 81 (InGa2) 3.79 0.00 0.00", "O 165 (In2GaZn) 3.84 0.00 -0.13", "Ga 43 (4 O) 3.93 -0.09 -0.07"]}, "initial-state_shifts_in_r²SCAN_of_the_cell's_95_O": {"mean_change_from_the_perfect_film_of_the_15_within_4_Å_eV": -0.14, "greatest_eV": {"here": 0.79, "at_the_same_sites_in_the_perfect_film": 0.83}, "number_over_+0.8_eV": {"here": 0, "at_the_same_sites_in_the_perfect_film": 1}}, "rough_addition_to_the_shifts_beside_the_defect_if_it_were_alone,_with_no_background_or_free_carriers,_as_a_point_charge_in_the_film's_calculated_static_permittivity_eV": -0.23, "mean_seconds_for_one_hole_on_16_vCPUs,_with_the_last_two_starting_from_r²SCAN's_orbitals": {"the start in PBEsol": 234, "r²SCAN": 438, "LAK": 400, "HSE06": 2573}, "run_times": ["r²SCAN ground state, with core levels and field gradients, in VASP, 2 runs (168 atoms): 757 to 919 s each on 16 vCPUs (AMD EPYC).", "single points with a core hole in r²SCAN, then LAK, then HSE06, in VASP, 4 runs (168 atoms): 3,054 to 3,997 s each on 16 vCPUs (AMD EPYC, Intel Xeon).", "LAK ground state, with core levels and field gradients, in VASP (168 atoms): 804 s on 16 vCPUs (AMD EPYC).", "HSE06 ground state, with core levels and field gradients, in VASP (168 atoms): 3,095 s on 16 vCPUs (Intel Xeon)."]}